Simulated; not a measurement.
{"formula": "RbSrVBr6", "space_group": "P-31c", "property": "refractive index and optical absorption", "method": {"name": "r²SCAN+U+rVV10 by independent particles, moved to HSE06's gap, without excitons, local fields, phonons or spin–orbit coupling", "program": "dft", "known_error": "We have no test on magnets, and in our tests on 54 other crystals with direct gaps over 1.2 eV, it missed the refractive index measured below the gap by 3% on average."}, "notes": ["In a magnet one shift for all transitions is crude, and those within an ion's own shell, which colour many such crystals, are missing.", "The onsets share the error of HSE06's gap. In our tests on 44 magnetic insulators of 3d metals, HSE06 missed the measured gap, mostly an edge of absorption, by 0.7 eV on average, and was usually too wide.", "The remaining notes are on the crystal's structure and ground state.", "In our tests on five chlorides and bromides, the gap in r²SCAN with a U was up to 1.5 eV too narrow.", "r²SCAN+U+rVV10 can choose the wrong magnetic order, or give one to a crystal that really has none."], "caution": "The crystal's structure or ground state is in some doubt; see the notes after the results.", "structure": {"cell": {"a": 7.415, "c": 13.626}, "sites": [["Rb", "2b", 0, 0, 0], ["Sr", "2c", "1/3", "2/3", 0.25], ["V", "2d", "2/3", "1/3", 0.25], ["Br", "12i", 0.0477, 0.392, 0.6397]], "relaxed_in": "r²SCAN+U+rVV10 (U = 1 eV on V)", "starting_structure": "a calculated one from the Alexandria database"}, "values": {"refractive_index_at_long_wavelengths": 1.76, "electronic_permittivity": 3.08, "refractive_index_at_589_nm": 1.8, "refractive_index_at_589_nm_by_polarisation": {"across c": 1.81, "along c": 1.79}, "birefringence_at_long_wavelengths": 0.019, "birefringence_at_589_nm": 0.018, "abbe_number": 18, "onset_of_direct_absorption_at_1_per_μm_eV": 2.91, "onset_above_band_gap_eV": 0.1, "onset_of_direct_absorption_at_10_per_μm_eV": 4.96, "direct_absorption_at_589_nm_per_μm": 0, "efficiency_of_an_ideal_solar_cell_0.5_μm_thick_by_direct_absorption_percent": 4.1}, "ground_state": {"method": "r²SCAN+U+rVV10", "program": "dft", "energy_above_hull_meV_per_atom": 72, "magnetic_order": "ferromagnetic", "kind_of_order_is_decided_in_this_method": false}, "notes_on_the_results": {"notes": ["Every transition is moved up by 1.33 eV, which makes the least direct gap 2.90 eV, as in HSE06. The band gap in HSE06 is 2.80 eV, and without phonons nothing is absorbed between the two.", "The transition across r²SCAN+U+rVV10's least direct gap, at Γ, is weak: its Kane energy 2|p|²/m is 0.03 eV, as a mean over polarisations (0.04 across c and 0.00 along c). That is summed over the 2 transitions within about 0.03 eV of the lowest. The first transition at that point whose mean Kane energy is 1 eV or more lies 2.06 eV higher.", "Up to 10 eV, the mean ε₂, smoothed by 0.1 eV, has peaks of 0.62 at 3.8 eV, 2.2 at 5.2 eV, 3.0 at 6.7 eV and 2.7 at 7.7 eV.", "Sunlight (AM1.5G) offers 3.1 mA/cm² above the band gap of 2.80 eV, of which a film 500 nm thick on a mirror, with no reflection at its front, absorbs 1.8 by direct transitions. With only the radiative loss of a perfect absorber with that gap, a film's efficiency would be 4.1%.", "The remaining notes are on the crystal's structure and ground state.", "The magnetic order is undecided, since the lowest states are too close to rank with confidence. The spins lie 7.4 Å or more apart and hardly couple, so they would be paramagnetic at all but the lowest temperatures."]}, "run_times": {"this_property": ["HSE06 single point with band energies (18 atoms, 12 k-points, bands at 2 k-points, spin-polarised): 56 s on 16 vCPUs (Intel Xeon).", "r²SCAN+U+rVV10 single point with independent-particle optics (18 atoms, 75 k-points, 206 bands, k·p interpolation between the k-points, spin-polarised): 89 s on 16 vCPUs (Intel Xeon).", "r²SCAN+U+rVV10 single point with independent-particle optics (18 atoms, 75 k-points, 1 k-point for the optics, 57 empty bands, spin-polarised): 61 s on 16 vCPUs (Intel Xeon).", "Together these used 55 vCPU-minutes."]}}